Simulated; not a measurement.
{"formula": "Fe5Nb(PO4)6", "space_group": "P1", "property": "refractive index and optical absorption", "method": {"name": "r²SCAN+U by independent particles, moved to HSE06's gap, without excitons, local fields, phonons or spin–orbit coupling", "program": "dft", "known_error": "We have no test on magnets, and in our tests on 54 other crystals with direct gaps over 1.2 eV, it missed the refractive index measured below the gap by 3% on average."}, "notes": ["In a magnet one shift for all transitions is crude, and those within an ion's own shell, which colour many such crystals, are missing.", "The onsets share the error of HSE06's gap. In our tests on 44 magnetic insulators of 3d metals, HSE06 missed the measured gap, mostly an edge of absorption, by 0.7 eV on average, and was usually too wide.", "The remaining notes are on the crystal's structure and ground state.", "In our tests on oxides, the gap in r²SCAN with a U missed measured ones by 0.5 eV on average, and was about as often too wide as too narrow.", "r²SCAN+U can choose the wrong magnetic order, or give one to a crystal that really has none.", "With a U, an order of the d orbitals can distort a crystal far more than it really does."], "caution": "Some of these results are doubtful; see the notes after them.", "values": {"refractive_index_at_long_wavelengths": 1.84, "electronic_permittivity": 3.39, "refractive_index_at_589_nm": 1.93, "refractive_index_at_589_nm_by_polarisation": {"at 57° from a": 1.89, "at 58° from b": 1.9, "at 33° from a": 2.01}, "birefringence_at_long_wavelengths": 0.043, "birefringence_at_589_nm": 0.117, "abbe_number": null, "onset_of_direct_absorption_at_1_per_μm_eV": 2.25, "onset_above_band_gap_eV": 0.01, "onset_of_direct_absorption_at_10_per_μm_eV": 3.74, "direct_absorption_at_589_nm_per_μm": 0, "efficiency_of_an_ideal_solar_cell_0.5_μm_thick_by_direct_absorption_percent": 8.0}, "structure": {"cell": {"a": 8.463, "b": 8.536, "c": 8.539, "alpha": 60.67, "beta": 60.96, "gamma": 60.94}, "sites": [["Fe", "1a", 0, 0, 0], ["Fe", "1a", 0.1414, 0.1419, 0.1418], ["Fe", "1a", 0.3551, 0.3516, 0.3511], ["Fe", "1a", 0.4979, 0.4959, 0.4967], ["Fe", "1a", 0.6391, 0.6389, 0.6398], ["Nb", "1a", 0.8545, 0.8522, 0.8521], ["P", "1a", 0.0431, 0.4467, 0.7428], ["P", "1a", 0.2519, 0.9527, 0.5348], ["P", "1a", 0.4457, 0.7422, 0.0402], ["P", "1a", 0.5379, 0.249, 0.9537], ["P", "1a", 0.7439, 0.0409, 0.4454], ["P", "1a", 0.9533, 0.5343, 0.2507], ["O", "1a", 0.0561, 0.257, 0.9063], ["O", "1a", 0.0896, 0.9288, 0.7359], ["O", "1a", 0.1114, 0.5039, 0.3084], ["O", "1a", 0.1753, 0.9961, 0.3858], ["O", "1a", 0.2381, 0.4442, 0.5875], ["O", "1a", 0.2531, 0.9036, 0.0558], ["O", "1a", 0.3082, 0.1112, 0.5038], ["O", "1a", 0.3888, 0.1712, 0.9977], ["O", "1a", 0.4081, 0.7573, 0.552], ["O", "1a", 0.4454, 0.5849, 0.2326], ["O", "1a", 0.4911, 0.6783, 0.883], ["O", "1a", 0.5071, 0.3048, 0.1116], ["O", "1a", 0.5511, 0.4072, 0.7597], ["O", "1a", 0.5874, 0.234, 0.4423], ["O", "1a", 0.6104, 0.8151, 0.9859], ["O", "1a", 0.6799, 0.8828, 0.4907], ["O", "1a", 0.7409, 0.0875, 0.9304], ["O", "1a", 0.7567, 0.5489, 0.4069], ["O", "1a", 0.8148, 0.987, 0.6108], ["O", "1a", 0.8861, 0.4923, 0.6759], ["O", "1a", 0.9058, 0.0583, 0.2546], ["O", "1a", 0.9307, 0.7348, 0.0878], ["O", "1a", 0.9882, 0.6116, 0.8134], ["O", "1a", 0.998, 0.3855, 0.1747]], "relaxed_in": "r²SCAN+U (U = 2.5 eV on Fe)", "starting_structure": "a calculated one from the Materials Project"}, "ground_state": {"method": "r²SCAN+U", "program": "dft", "energy_above_hull_meV_per_atom": 26, "magnetic_order": "ferrimagnetic", "kind_of_order_is_decided_in_this_method": false}, "notes_on_the_results": {"notes": ["Every transition is moved up by 0.56 eV, which makes the least direct gap 2.24 eV, as in HSE06. That is also its band gap.", "The transition across r²SCAN+U's least direct gap, at Γ, is weak: its Kane energy 2|p|²/m is 0.06 eV, as a mean over polarisations. No transition at that point up to 3.0 eV higher has a mean Kane energy of 1 eV.", "Some polarisation reaches 1 per μm at 2.24 eV, but from 2.44 to 2.85 eV none does, and only at 3.58 eV do they all. The first polarisation lies at 33° from b and the last at 23° from b, 16° apart. In between, the strongest absorption falls back to 0.00 per μm, at 2.62 eV.", "Up to 9 eV, the mean ε₂, smoothed by 0.1 eV, has peaks of 0.20 at 3.0 eV and 2.7 at 4.9 eV.", "The mean index rises by 0.0096 from 656 to 486 nm, for an Abbe number of 97.1, which doesn't count, since the crystal absorbs at or near those wavelengths.", "Sunlight (AM1.5G) offers 9.9 mA/cm² above the band gap of 2.24 eV, of which a film 500 nm thick on a mirror, with no reflection at its front, absorbs 4.5. With only the radiative loss of a perfect absorber with that gap, a film's efficiency would be 8.0%.", "A weaker band lies below the main absorption, and the onset at 1 per μm may be either's.", "The remaining notes are on the crystal's structure and ground state.", "The crystal's structure is within 0.1 Å of space group R3.", "The crystal's relaxation began in space group R3 with 36 atoms in the primitive cell, and didn't keep that symmetry.", "The magnetic order is undecided, since the lowest states are too close to rank with confidence.", "The gap depends on the order: in r²SCAN+U and on the same k-points, another state, with opposed spins and no net moment, has a gap that is 0.05 eV wider."]}, "run_times": {"this_property": ["HSE06 single point with band energies (36 atoms, 3×3×3 k-mesh, bands at 7 k-points, spin-polarised): 2.9 min on 32 vCPUs (AMD EPYC).", "r²SCAN+U single point with independent-particle optics (36 atoms, 144 k-points, 36-point k-mesh for the optics, 266 bands, k·p interpolation between the k-points, spin-polarised): 4.5 min on 16 vCPUs (AMD EPYC).", "r²SCAN+U single point with independent-particle optics (36 atoms, 144 k-points, 1 k-point for the optics, 80 empty bands, spin-polarised): 12 min on 16 vCPUs (AMD EPYC).", "Together these used 5.9 vCPU-hours."]}}